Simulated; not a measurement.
{"material": "amorphous SiO₂/largely crystalline HfO₂ with an oxide layer of 50% Tb and 50% Tm", "family": "dipole layers between amorphous silica and largely crystalline hafnia", "design": {"dopant": "Tb", "codopant": "Tm", "share": 50}, "added_cations_1e14_per_cm2": {"Tb": 3.63, "Tm": 3.63}, "method": "Learned potentials made this structure. NEP89 quenched the two films, and PET-MAD relaxed them, and then, with every mass set to 25 u, melted the middle of the stack at 5000 K, held it at 3200 K for 4.5 ps, cooled it to 1400 K in 9 ps and then to 100 K, and relaxed it. r²SCAN in our DFT code at 500 eV (PAW, Γ point, dipole correction) then relaxed it for up to 12 steps, towards 0.12 eV/Å. Atoms tagged 0 stayed where the potentials put them, and those tagged 2 moved as one body. The undoped stacks' and crystalline oxides' values were calculated beforehand in our DFT code, with the same PAW files. A threshold shift is the vacuum step of a blank, which is the same stack with a layer of HfO₂, less this stack's. The learned potential is poor for open 4f shells, so it melted Y in place of Tb, and only the DFT relaxation tells the two apart. There Tb is trivalent, with its 4f electrons held in the core, so their levels are left out of the gap. The learned potential is poor for open 4f shells, so it melted Lu in place of Tm, and only the DFT relaxation tells the two apart. There Tm is trivalent, with its 4f electrons held in the core, so their levels are left out of the gap.", "check_against_measurements": "This method missed its check: for six elements, differences between mean shifts were 0.32 V off, where 0.25 was allowed and predicting no change gives 0.44. That supports a large change's direction, and not its size. The other quantities are unchecked. No measured shift was compared for Tb. No measured shift was compared for Tm.", "limits": "There is no silicon channel, gate metal or fixed charge, and the layer was put at the interface by hand. The potentials have no explicit long-range electrostatics. PET-MAD's energies favour large dipoles more than r²SCAN's do, so it probably exaggerates differences between layers. The slab's free faces can set its gap. The melt's height is fixed by an assumed volume for each oxide, which the added thickness mostly repeats.", "note": "This is one small glass. Its step scatters from glass to glass by 0.6 to 1.2 V, depending on the layer, so only the mean of many is a prediction. A state's shares are as our DFT code divides it among the atoms, and another division would give other shares.", "caution": "Some of these results are doubtful; see the notes after them.", "zero_of_the_shifts": "The blank only adds HfO₂ to HfO₂, which should shift nothing, yet its vacuum step lies 0.26 ± 0.05 V from that of the stack with no layer, for an unknown cause. So the zero of these shifts is unsure by about that much, and those from the blank were mostly more negative than the measured ones.", "threshold_shift_of_all_cells_V": {"mean": -0.295, "standard_error": 0.077, "cells": 128, "mean_from_the_stack_with_no_layer": -0.03}, "r2SCAN": {"vacuum_step_hafnia_less_silica_eV": -2.505, "slab_gap_eV": 3.458, "highest_filled_state_shares": {"Si": 0.03, "O": 0.95, "Hf": 0.0, "Tm": 0.01, "Tb": 0.0}, "lowest_empty_state_shares": {"Si": 0.0, "O": 0.39, "Hf": 0.61, "Tm": 0.0, "Tb": 0.0}, "threshold_shift_V": 0.423, "largest_force_left_eV_per_angstrom": 0.082, "dopants": {"Tb": {"effective_coordination_number": 5.74, "oxygen_bond_angstrom": 2.307, "share_of_its_oxygens_on_Si": 0.59, "share_of_its_oxygens_on_Hf": 0.59}, "Tm": {"effective_coordination_number": 4.73, "oxygen_bond_angstrom": 2.185, "share_of_its_oxygens_on_Si": 0.81, "share_of_its_oxygens_on_Hf": 0.19}}, "Si_O_Si_bridges": 37, "oxygens_on_one_Si": 22, "O_O_bonds": 0}, "structure_from_the_learned_potentials": {"cell_angstrom": [10.5, 10.5, 29.0], "elements": "Si Si Si O O Si O Si O O O O O Si O Si O Si O O O Si O O Si O O O O O Si Si Si O Si Si O Si O O O O Si O Si O O O O O Si Si O O O Si Si O O O Si O O Si O O O O O O O O Hf O O O Hf O O O O O O O O O O O Hf Hf O O O O Hf O Hf Hf Hf Hf Hf O O O O Hf O Hf O Hf Hf O O O O Hf O O Hf O Hf Hf Hf O O Hf Hf O Hf Hf O O O O Hf O O O O O O O O O O O Tm Tb O O Tb O O O O O O O Tm O Tb Tb Tm Tm", "tags": "10000010011110101010001000001111110011000001101000111111111011110110100012221221221222211111122111212121121212221121112221122111221221211122122111111111111111111111", "positions_angstrom": [[6.84, 4.492, 13.726], [4.351, 6.326, 8.734], [2.448, 8.462, 7.886], [2.838, 4.144, 6.045], [7.627, 9.33, 5.188], [5.653, 1.527, 7.635], [4.968, 0.916, 8.958], [7.677, 0.293, 5.882], [6.146, 0.677, 6.316], [2.487, 7.73, 11.835], [6.934, 5.055, 12.215], [4.082, 6.362, 10.304], [10.334, 8.866, 12.37], [7.079, 5.138, 5.988], [5.233, 7.644, 12.331], [1.261, 4.443, 6.295], [3.44, 5.678, 12.796], [0.442, 7.311, 6.236], [5.275, 9.28, 10.293], [1.574, 8.473, 6.502], [0.241, 3.421, 5.494], [9.214, 2.897, 5.81], [9.103, 6.576, 11.984], [8.537, 1.519, 5.151], [8.112, 7.9, 5.818], [5.745, 7.101, 8.576], [7.882, 7.853, 7.439], [10.353, 6.924, 7.687], [2.146, 4.561, 10.647], [2.969, 10.469, 10.775], [0.107, 7.374, 9.201], [9.096, 8.221, 11.575], [8.156, 5.438, 11.224], [0.271, 5.914, 9.954], [7.291, 6.694, 8.428], [4.309, 4.074, 6.724], [7.574, 8.79, 11.717], [5.945, 9.036, 11.765], [3.362, 9.729, 8.233], [4.557, 2.524, 7.036], [8.149, 4.062, 5.426], [8.451, 0.153, 7.3], [8.473, 1.536, 8.168], [9.488, 8.229, 9.97], [4.087, 10.243, 9.654], [7.405, 5.312, 7.58], [1.435, 8.289, 9.162], [3.285, 7.091, 7.8], [7.002, 2.208, 8.238], [9.685, 7.836, 5.383], [6.985, 10.341, 16.361], [2.855, 7.829, 15.75], [7.736, 6.261, 9.902], [7.946, 3.405, 14.284], [2.602, 0.727, 13.851], [2.0, 1.599, 15.101], [9.596, 2.57, 10.755], [8.901, 1.445, 9.754], [4.661, 9.86, 18.38], [4.376, 4.826, 8.158], [3.901, 6.886, 11.815], [8.779, 4.013, 10.846], [0.345, 3.003, 9.839], [1.036, 4.41, 9.527], [0.984, 4.418, 7.915], [9.969, 2.156, 12.25], [0.42, 1.467, 15.352], [9.368, 2.627, 7.408], [5.49, 10.178, 12.788], [7.318, 6.586, 5.253], [1.026, 5.926, 5.658], [5.529, 4.662, 5.798], [1.034, 9.84, 19.737], [3.801, 6.363, 22.026], [6.288, 1.117, 23.785], [3.801, 9.863, 22.028], [6.688, 2.84, 19.725], [6.33, 6.364, 21.828], [1.083, 6.359, 21.85], [5.261, 4.596, 20.116], [6.287, 4.614, 23.783], [3.488, 1.109, 23.846], [5.222, 1.144, 20.165], [8.728, 8.111, 23.849], [1.042, 4.61, 23.806], [6.288, 8.12, 23.778], [9.057, 2.856, 22.034], [7.901, 3.061, 17.939], [6.316, 9.822, 19.684], [3.863, 7.965, 18.397], [5.156, 8.095, 20.189], [7.256, 9.464, 17.752], [2.853, 6.037, 18.726], [6.33, 9.87, 21.824], [2.34, 6.36, 23.429], [2.382, 8.313, 19.807], [1.215, 6.537, 19.741], [9.287, 4.616, 18.282], [10.175, 1.108, 22.329], [9.144, 1.227, 18.094], [7.581, 9.861, 23.413], [2.869, 3.186, 18.683], [1.084, 9.861, 21.848], [5.672, 0.871, 16.337], [3.006, 1.174, 16.382], [2.339, 2.859, 23.429], [10.49, 6.469, 18.142], [10.172, 4.608, 22.331], [7.718, 1.004, 19.517], [7.58, 6.361, 23.416], [2.339, 9.86, 23.43], [9.057, 9.859, 22.032], [10.362, 8.091, 20.163], [2.333, 0.826, 19.322], [6.332, 2.859, 21.826], [1.246, 2.673, 19.732], [7.69, 8.162, 19.815], [8.973, 7.794, 16.273], [7.58, 2.857, 23.415], [3.488, 8.11, 23.845], [4.919, 4.613, 22.31], [4.245, 4.64, 18.304], [6.704, 6.347, 19.76], [1.085, 2.854, 21.847], [3.803, 2.862, 22.03], [9.085, 8.068, 18.233], [3.948, 1.265, 18.132], [7.914, 6.249, 18.063], [4.918, 8.114, 22.307], [4.92, 1.113, 22.309], [5.471, 3.675, 14.076], [1.044, 8.112, 23.806], [8.726, 4.607, 23.847], [0.302, 4.61, 20.035], [10.173, 8.111, 22.331], [6.636, 9.27, 15.24], [10.438, 1.101, 20.227], [10.115, 9.905, 18.236], [1.044, 1.112, 23.806], [8.73, 1.107, 23.848], [10.438, 2.756, 18.246], [9.058, 6.36, 22.037], [3.487, 4.612, 23.844], [7.852, 4.576, 19.972], [4.76, 4.519, 16.435], [2.237, 8.409, 17.157], [1.269, 5.887, 12.042], [6.693, 7.212, 16.173], [5.382, 6.5, 18.207], [9.653, 4.537, 16.348], [6.502, 2.988, 16.076], [8.202, 0.92, 16.333], [2.181, 3.183, 14.764], [5.368, 2.777, 18.176], [2.268, 6.333, 15.514], [4.448, 7.865, 16.222], [2.755, 8.746, 14.437], [6.931, 5.734, 14.771], [3.589, 4.649, 14.615], [0.284, 5.107, 13.726], [10.483, 6.278, 15.542], [4.492, 10.174, 14.615], [10.09, 3.088, 14.178], [1.845, 9.708, 12.391]]}, "structure_after_r2SCAN": {"cell_angstrom": [10.5, 10.5, 29.0], "elements": "Si Si Si O O Si O Si O O O O O Si O Si O Si O O O Si O O Si O O O O O Si Si Si O Si Si O Si O O O O Si O Si O O O O O Si Si O O O Si Si O O O Si O O Si O O O O O O O O Hf O O O Hf O O O O O O O O O O O Hf Hf O O O O Hf O Hf Hf Hf Hf Hf O O O O Hf O Hf O Hf Hf O O O O Hf O O Hf O Hf Hf Hf O O Hf Hf O Hf Hf O O O O Hf O O O O O O O O O O O Tm Tb O O Tb O O O O O O O Tm O Tb Tb Tm Tm", "tags": "10000010011110101010001000001111110011000001101000111111111011110110100012221221221222211111122111212121121212221121112221122111221221211122122111111111111111111111", "positions_angstrom": [[6.786, 4.18, 13.474], [4.351, 6.326, 8.734], [2.448, 8.462, 7.886], [2.838, 4.144, 6.045], [7.627, 9.33, 5.188], [5.653, 1.527, 7.635], [4.988, 0.918, 8.963], [7.677, 0.293, 5.882], [6.146, 0.677, 6.316], [2.479, 7.771, 11.794], [6.853, 4.976, 12.069], [4.13, 6.414, 10.325], [10.218, 8.803, 12.364], [7.079, 5.138, 5.988], [5.127, 7.787, 12.452], [1.261, 4.443, 6.295], [3.458, 5.69, 12.785], [0.442, 7.311, 6.236], [5.205, 9.267, 10.295], [1.574, 8.473, 6.502], [0.241, 3.421, 5.494], [9.214, 2.897, 5.81], [9.038, 6.51, 12.004], [8.537, 1.519, 5.151], [8.112, 7.9, 5.818], [5.745, 7.101, 8.576], [7.882, 7.853, 7.439], [10.353, 6.924, 7.687], [2.206, 4.573, 10.565], [2.931, 10.562, 10.707], [0.1, 7.349, 9.195], [9.009, 8.141, 11.558], [8.161, 5.355, 11.189], [0.252, 5.876, 9.937], [7.291, 6.694, 8.428], [4.309, 4.074, 6.724], [7.501, 8.735, 11.662], [5.905, 9.104, 11.752], [3.362, 9.729, 8.233], [4.557, 2.524, 7.036], [8.149, 4.062, 5.426], [8.451, 0.153, 7.3], [8.473, 1.536, 8.168], [9.46, 8.173, 9.97], [4.072, 10.272, 9.63], [7.405, 5.312, 7.58], [1.423, 8.278, 9.172], [3.285, 7.091, 7.8], [7.002, 2.208, 8.238], [9.685, 7.836, 5.383], [7.042, 9.949, 16.018], [2.906, 7.479, 15.767], [7.783, 6.185, 9.869], [7.984, 3.145, 13.925], [2.389, 0.386, 13.828], [1.956, 1.246, 15.134], [9.661, 2.479, 10.742], [8.918, 1.408, 9.741], [4.924, 9.477, 18.22], [4.376, 4.826, 8.158], [3.892, 6.932, 11.828], [8.872, 3.929, 10.972], [0.388, 2.969, 9.833], [1.051, 4.382, 9.502], [0.984, 4.418, 7.915], [10.13, 1.91, 12.163], [0.376, 1.093, 15.619], [9.368, 2.627, 7.408], [5.514, 10.3, 12.736], [7.318, 6.586, 5.253], [1.026, 5.926, 5.658], [5.529, 4.662, 5.798], [1.348, 9.428, 19.368], [4.191, 5.962, 21.723], [6.678, 0.716, 23.482], [4.191, 9.461, 21.725], [7.098, 2.36, 19.368], [6.72, 5.962, 21.525], [1.473, 5.958, 21.546], [5.606, 4.24, 19.843], [6.677, 4.213, 23.479], [3.878, 0.708, 23.543], [5.597, 0.784, 19.87], [9.118, 7.71, 23.545], [1.432, 4.208, 23.502], [6.678, 7.718, 23.475], [9.447, 2.455, 21.731], [8.218, 2.661, 17.489], [6.697, 9.478, 19.355], [4.151, 7.573, 18.296], [5.522, 7.646, 19.905], [7.417, 9.052, 17.369], [3.145, 5.633, 18.52], [6.72, 9.469, 21.521], [2.729, 5.959, 23.126], [2.699, 7.88, 19.718], [1.48, 6.15, 19.433], [9.56, 4.215, 17.981], [10.565, 0.707, 22.026], [9.565, 0.894, 17.286], [7.97, 9.46, 23.11], [3.216, 2.763, 18.55], [1.474, 9.46, 21.545], [5.706, 0.452, 16.13], [3.102, 0.833, 16.246], [2.729, 2.457, 23.125], [10.726, 6.074, 17.818], [10.562, 4.206, 22.028], [8.056, 0.575, 19.004], [7.97, 5.96, 23.112], [2.729, 9.459, 23.126], [9.447, 9.458, 21.729], [10.653, 7.717, 19.826], [2.643, 0.412, 19.032], [6.722, 2.458, 21.523], [1.523, 2.245, 19.458], [7.994, 7.797, 19.488], [9.132, 7.475, 15.977], [7.97, 2.456, 23.112], [3.878, 7.709, 23.542], [5.309, 4.211, 22.006], [4.506, 4.233, 18.069], [6.994, 5.929, 19.445], [1.475, 2.453, 21.543], [4.193, 2.46, 21.727], [9.343, 7.722, 17.935], [4.27, 0.895, 17.903], [8.185, 5.876, 17.773], [5.308, 7.713, 22.004], [5.31, 0.711, 22.006], [5.433, 3.318, 13.738], [1.434, 7.71, 23.503], [9.116, 4.206, 23.543], [0.601, 4.232, 19.771], [10.563, 7.709, 22.028], [6.624, 8.874, 14.924], [10.825, 0.657, 19.976], [10.342, 9.572, 17.889], [1.434, 0.711, 23.503], [9.12, 0.706, 23.544], [10.726, 2.414, 17.983], [9.448, 5.959, 21.733], [3.876, 4.211, 23.541], [8.19, 4.133, 19.619], [4.702, 3.942, 16.162], [2.332, 8.045, 17.222], [1.312, 5.884, 11.937], [6.837, 6.885, 15.967], [5.649, 6.068, 17.896], [9.867, 4.167, 16.005], [6.589, 2.607, 15.73], [8.202, 0.562, 15.816], [2.003, 2.813, 14.693], [5.708, 2.426, 17.902], [2.418, 5.944, 15.531], [4.519, 7.571, 16.134], [2.631, 8.392, 14.497], [6.82, 5.244, 14.708], [3.541, 4.268, 14.386], [0.422, 4.857, 13.52], [10.668, 6.014, 15.35], [4.423, 9.755, 14.467], [10.179, 2.929, 14.06], [1.653, 9.736, 12.152]]}, "notes_on_the_results": {"known_limit": "Where our DFT code holds a lanthanide's 4f shell in the core, it uses pslibrary's PAW files with an added f projector. That projector was set by agreement with VASP, so a repeat in VASP isn't wholly independent. "}, "run_times": ["melt and quench of 2 cells with the learned potential PET-MAD, 64 runs (164 atoms): 1,967 to 5,433 s each on 4 vCPUs (AMD EPYC, Intel Xeon).", "r²SCAN relaxation in our DFT code, 128 runs (164 atoms): 155 to 978 s each on 16 vCPUs (AMD EPYC, Intel Xeon).", "HSE06 single point in our DFT code, 4 runs (164 atoms): 608 to 1,750 s each on 16 vCPUs (AMD EPYC, Intel Xeon)."]}